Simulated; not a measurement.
{"formula": "C5H5N2NaO4", "space_group": "P-1", "property": "band gap under pressure", "method": {"name": "r²SCAN+rVV10, from cells of slightly less and more volume with the shape and atoms relaxed, at 0 K", "program": "dft", "known_error": "In our tests of r²SCAN on nine mostly stiff crystals without moments, the gap's dE/d ln V was on average 1.0 eV from the measured one and its dE/dP 7 meV per GPa, though a soft crystal's error per GPa can be many times that."}, "notes": ["Its molecules, chains or layers are only weakly bound to one another, so the modulus, and any slope per GPa, is rough.", "The remaining notes are on the crystal's structure and ground state.", "The gap in r²SCAN+rVV10 is typically 20 to 30% too narrow, by our tests."], "caution": "Some of these results are doubtful; see the notes after them.", "structure": {"cell": {"a": 3.508, "b": 10.077, "c": 10.629, "alpha": 108.53, "beta": 99.58, "gamma": 94.17}, "sites": [["Na", "2i", 0.2467, 0.1107, 0.4249], ["C", "2i", 0.3902, 0.2204, 0.163], ["C", "2i", 0.4081, 0.1719, 0.8702], ["C", "2i", 0.4338, 0.7071, 0.0247], ["C", "2i", 0.4417, 0.6819, 0.8878], ["C", "2i", 0.4395, 0.1669, 0.7379], ["O", "2i", 0.0896, 0.4627, 0.8227], ["O", "2i", 0.1829, 0.719, 0.513], ["O", "2i", 0.2752, 0.5356, 0.6678], ["O", "2i", 0.306, 0.0643, 0.6321], ["N", "2i", 0.2532, 0.1399, 0.2055], ["N", "2i", 0.2606, 0.5548, 0.7899], ["H", "2i", 0.0461, 0.6417, 0.4327], ["H", "2i", 0.2403, 0.6709, 0.5789], ["H", "2i", 0.2589, 0.0812, 0.8843], ["H", "2i", 0.2863, 0.6208, 0.0464], ["H", "2i", 0.4054, 0.738, 0.2703]], "relaxed_in": "r²SCAN+rVV10", "starting_structure": "a measured one from the Crystallography Open Database"}, "values": {"gap_slope_with_pressure_meV_per_GPa": -83.6, "gap_slope_with_log_volume_eV": 1.67, "least_direct_gap_slope_with_log_volume_eV": 0.56, "hydrostatic_bulk_modulus_GPa": 19.9}, "ground_state": {"method": "r²SCAN+rVV10", "program": "dft", "energy_above_hull_meV_per_atom": 417, "band_gap_eV": 1.94, "magnetic_order": "none"}, "notes_on_the_results": {"notes": ["With 2% less and more volume (steps of 0.02 in ln V), and the shape and atoms relaxed, the pressure changes by +0.42 and −0.37 GPa, which is a bulk modulus of 19.9 GPa. Each 1% of volume changes a by 0.54%, b by 0.33% and c by 0.18%, and the angles too.", "The r²SCAN+rVV10 gap changes by −33 meV when squeezed and by +33 meV when stretched, so dE/d ln V is 1.67 eV and dE/dP is −83.6 meV per GPa.", "The least direct gap changes by −11 meV when squeezed and by +11 meV when stretched, so its dE/d ln V is 0.56 eV and its dE/dP is −27.9 meV per GPa.", "A slope of under 1 eV in the volume is within the method's error, so even its sign is unsure."]}, "run_times": {"this_property": ["r²SCAN+rVV10 relaxation in a fixed cell, 11 runs (34 atoms, 126 k-points): from 17 s (1 step) to 65 s (8 steps) on 16 vCPUs (AMD EPYC), summing to 7.9 min.", "r²SCAN+rVV10 single point with band energies, 3 runs (34 atoms, bands at 63 k-points): from 11 s (32 k-points) to 14 s (36 k-points) on 16 vCPUs (AMD EPYC), summing to 38 s.", "Together these used 2.3 vCPU-hours."]}}